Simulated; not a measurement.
{"formula": "Hf6FePt2", "space_group": "Amm2", "property": "electric field gradients and quadrupole couplings", "method": {"name": "r²SCAN", "program": "dft", "known_error": "These runs use's own PAW data, which differ from the ground state's."}, "notes": ["The gradients are for atoms at rest. Vzz is the tensor's principal value of largest size. A coupling is the size of eQVzz/h, for the isotope's tabulated quadrupole moment Q (Stone, IAEA, INDC(NDS)-0833, 2021). A site's number counts its element's sites in the structure's order.", "Spin–orbit coupling is left out, which can move the gradients at and beside Hf and Pt. In our tests it moved some heavy elements' by next to nothing, and Bi's in Bi₂Se₃ by over half.", "We haven't compared a gradient at Pt with measurement, so the known error doesn't cover it.", "The remaining notes are on the crystal's structure and ground state.", "r²SCAN puts the magnetic metals Cr, Fe and Co too low in energy beside many of their compounds, so one that has been made can seem unstable, most of all where that element is among its competing phases."], "caution": "Some of these results are doubtful; see the notes after them.", "values": {"sites": {"Hf1": {"Vzz_1e21_V_per_m2": 3.02, "asymmetry": 0.71, "isotope": "177Hf", "quadrupole_coupling_size_MHz": 246, "highest_NQR_line_MHz": 49.8}, "Hf2": {"Vzz_1e21_V_per_m2": -8.18, "asymmetry": 0.72, "isotope": "177Hf", "quadrupole_coupling_size_MHz": 666, "highest_NQR_line_MHz": 135}, "Hf3": {"Vzz_1e21_V_per_m2": 12.9, "asymmetry": 0.97, "isotope": "177Hf", "quadrupole_coupling_size_MHz": 1055, "highest_NQR_line_MHz": 203}, "Hf4": {"Vzz_1e21_V_per_m2": 10.3, "asymmetry": 0.35, "isotope": "177Hf", "quadrupole_coupling_size_MHz": 843, "highest_NQR_line_MHz": 178}, "Fe": {"Vzz_1e21_V_per_m2": 5.03, "asymmetry": 0.69}, "Pt": {"Vzz_1e21_V_per_m2": 30.0, "asymmetry": 0.79, "Vzz_axis": "along a"}}}, "structure": {"cell": {"a": 3.358, "b": 13.708, "c": 7.444}, "sites": [["Hf", "2a", 0, 0, 0], ["Hf", "2b", 0.5, 0, 0.3615], ["Hf", "4d", 0, 0.1931, 0.3586], ["Hf", "4e", 0.5, 0.1284, 0.6994], ["Fe", "2a", 0, 0, 0.6268], ["Pt", "4e", 0.5, 0.1619, 0.0645]], "relaxed_in": "r²SCAN", "starting_structure": "a calculated one from the Alexandria database"}, "ground_state": {"method": "r²SCAN", "program": "dft", "energy_above_hull_meV_per_atom": 97, "magnetic_order": "none"}, "notes_on_the_results": {"notes": ["By Löwdin's projections in the DFT code, Pt's d orbitals hold 8.85 electrons, and dxy + dx²−y² − (dxz + dyz)/2 − dz² is −0.10, with z along the axis of Vzz. These counts move charge from anions to cations, so they compare only between sites with like neighbours, and to about 0.03 electron. A positive imbalance makes Vzz more positive, but uneven p orbitals, which aren't counted, often outweigh it.", "The gradient at Pt is what is left of large parts that cancel.", "At Hf1, Hf2, Hf3, Hf4 and Fe, a coarser mesh of k-points may change the gradient by up to a quarter, or by 0.04 × 10²¹ V/m² where it is small.", "Where the asymmetry is near 1, Vzz's sign and axis say little."]}, "run_times": {"this_property": ["r²SCAN single point with electric field gradients (9 atoms, 2,304 k-points): 7.3 min on 16 vCPUs (Intel Xeon).", "r²SCAN single point with electric field gradients on a coarser k-mesh as a check (9 atoms, 1,200 k-points): 2.9 min on 4 vCPUs (Intel Xeon).", "r²SCAN single point (9 atoms, 512 k-points): 1.8 min on 4 vCPUs (AMD EPYC).", "Together these used 2.3 vCPU-hours."]}}